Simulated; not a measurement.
{"formula": "MnFe6Ga6", "space_group": "Immm", "property": "dilute substitutional solute", "of": {"solute": "Mg"}, "method": {"name": "r²SCAN supercell, relaxed in a fixed cell and corrected for its strain", "program": "dft", "known_error": "In pure non-magnetic metals, plain r²SCAN missed 22 measured heats of solution by 0.13 eV on average and up to 0.5, 32 changes of volume by 0.6 Å³ and up to 3.8, with transition metals' the worst, and 18 bindings with a vacancy by 0.07 eV and up to 0.2, and all three heats at saturation were 0.3 to 0.7 eV too high; no compound was checked; no magnet was checked in this functional."}, "notes": ["One atom of Mg took the place of one of Mn or Ga or Fe in a ferromagnetic supercell of 52 atoms that repeats every 9.8 Å, and the atoms were relaxed in the fixed cell. Each of six unlike sites was calculated.", "An element's sites are numbered in the order in which the structure lists them.", "The remaining notes are on the crystal's structure and ground state.", "r²SCAN can give a metal moments that are too large, or that the real one lacks, and can choose the wrong order."], "values": {"replaces": "Mn", "heat_of_solution_from_its_element_eV": -0.35, "chemical_potential_of_the_replaced_atom_for_that_heat_from_its_element_eV": -0.52, "heat_of_solution_at_saturation_eV": 0.12, "change_of_volume_Å3_per_solute_atom": 2.5}, "structure": {"cell": {"a": 4.951, "b": 8.422, "c": 8.55}, "sites": [["Mn", "2a", 0, 0, 0], ["Fe", "4h", 0, 0.2536, 0.5], ["Fe", "8k", 0.25, 0.25, 0.25], ["Ga", "4g", 0, 0.3086, 0], ["Ga", "4i", 0, 0, 0.3364], ["Ga", "4j", 0.5, 0, 0.1699]], "relaxed_in": "r²SCAN", "starting_structure": "a calculated one from the Alexandria database"}, "ground_state": {"method": "r²SCAN", "program": "dft", "energy_above_hull_meV_per_atom": 0, "magnetic_order": "ferromagnetic"}, "notes_on_the_results": {"notes": ["Its heat of solution on Mn is −0.35 eV, counted from hcp Mg (space group P6_3/mmc), so dissolving it gives off heat. That is for the growth of the host that favours the solute most, with a chemical potential, counted from the element at 0 K, of −0.52 eV for Mn, in equilibrium with solid Fe₃Ga from the Materials Project and solid Fe₃Ga₄ from the Materials Project. The heat would be 0.25 eV on Ga1, 0.60 eV on Ga2, 0.83 eV on Ga3, 1.01 eV on Fe1 and 1.04 eV on Fe2, in the growth that favours each. So those differences needn't be site preferences. The Mg prefers the site of Mn to that of Ga1 by 0.65 eV where the host is grown poorest in Mn, the site of Mn to that of Ga1 by 0.41 eV where it is poorest in Ga, and the site of Mn to that of Ga1 by 0.53 eV where it is poorest in Fe. At saturation the heat on Mn is 0.12 eV, with chemical potentials, counted from the elements at 0 K, of −0.48 eV for Mg and −0.52 eV for Mn, in equilibrium with solid MgFe₆Ga₆ from OQMD. That heat depends on how stable solid MgFe₆Ga₆ really is, for which only a predicted structure was used. The higher the heat at saturation, the less dissolves.", "With the Mg on Mn, relaxing moves the nearest atoms: 8 Ga by 0.05 Å outwards on average. The Mg stays on the site, and as nearest neighbours has 8 Ga at 2.66 to 2.92 Å. By the cell's stress and the host's bulk modulus, each atom of Mg would swell the crystal by 2.5 Å³, or 18% of a mean atom's volume. The Mg has next to no moment. It changes the crystal's net moment by −4.51 μB.", "On Ga1 the Mg would change the volume by +2.4 Å³, ends 0.68 Å off the site, and has 1 Mn at 2.72 Å, 6 Fe at 2.73 to 2.76 Å and 7 Ga at 2.80 to 3.01 Å. On Ga2 it would change the volume by +2.6 Å³, and has 6 Fe at 2.62 Å, 3 Ga at 2.77 to 2.85 Å and 1 Mn at 3.01 Å. On Ga3 it would change the volume by +3.3 Å³, and has 6 Fe at 2.59 to 2.62 Å, 3 Ga at 2.80 to 2.88 Å and 2 Mn at 2.99 Å. On Fe1 it would change the volume by +8.4 Å³, and has 4 Fe at 2.52 Å and 6 Ga at 2.62 to 2.73 Å.", "No site between the atoms was calculated. Each cell was relaxed again after the Mg had been pushed 0.3 Å off its place, so that no symmetry could hold it. That gained no more than 0.02 eV. A lower form may still have been missed. Zero-point motion and the entropy of vibrations are left out."]}, "run_times": {"this_property": ["Choice of a supercell: 2 s on 16 vCPUs (AMD EPYC).", "r²SCAN single point (13 atoms, 864 k-points, spin-polarised): 62 s on 4 vCPUs (AMD EPYC 9R45).", "r²SCAN single point, 8 runs (spin-polarised): from 45 s (13 atoms, 864 k-points) to 14 min (52 atoms, 6×6×6 k-mesh) on 16 vCPUs, summing to 42 min.", "r²SCAN relaxation in a fixed cell, 18 runs (52 atoms, 3×3×3 k-mesh, spin-polarised): from 28 s (3 steps) to 5.4 min (5 steps) on 16 vCPUs, summing to 45 min.", "Together these used 23 vCPU-hours.", "Its runs, timed or not, include those on the perfect crystal, but not any shared ones behind its elements' energies and its competing phases."]}}